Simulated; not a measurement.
{"material": "amorphous Ca₀.₈Hf₀.₂O₁.₂ on GaN", "family": "amorphous insulators on GaN and silicon carbide", "design": {"channel": "GaN", "host": "Ca", "guest": "Hf", "share": 0.2, "nitrogen": 0}, "what": "one periodic stack of amorphous Ca₀.₈Hf₀.₂O₁.₂ and GaN(0001), with two interfaces", "formula": "Ca40Ga120Hf10H18N120O69", "method": "Quenched from the melt with the learned potential PET-MAD, and partly relaxed in r²SCAN with the channel's inner planes held. The barriers use this stack's line-up, HSE06 edges for the channel, and dielectric-dependent PBE0 edges for the vibrating glass. The channel is two mirrored halves, whose backs are capped with hydrogen and face each other across a gap.", "check_against_measurements": {"summary": "Barriers for holes were compared with 18 photoemission values from three groups, mostly of simple oxides on GaN. A change of insulator within one group's values was 0.63 eV off, against 1.03 eV for predicting no change, but among the metal oxides alone it was hardly better than predicting no change. Barriers for electrons failed the same check (1.6 eV off, no better than no change), and oxynitrides, the interface's own dipole and the other properties are unchecked.", "properties": {"barrier for holes": {"bar": "missed, with an error in a change of 0.63 eV, where 0.5 was allowed and predicting no change gives 1.03", "least_change_taken_as_resolved": "0.65 eV"}}, "failed": {"barrier for electrons": "an error in a change of 1.63 eV, against a bar of 0.50 and 1.60 for predicting no change"}}, "known_limit": "Against 12 measured cases on GaN and SiC, ten of this method's conduction edges were within about 0.8 eV, as often high as low. MgO's was about 3 eV too low, and that of an oxide of Al and Ti 1.5 eV too high. So a change in the barrier for electrons between insulators was no better than predicting none.", "caveats": ["By our own rule, a cell is partly crystallised if its cations' strongest Bragg peak is over half a perfect crystal's. Glassy ones have 0.15 to 0.4 of it, and some lie between.", "The hybrid's gaps of these glasses can miss those of real films by about 2 eV either way. Silica's is 9.9 eV against a measured 8.9 (Afanas'ev and Stesmans, 2000), and MgO's barriers on GaN are 2.3 eV for holes and 0.1 for electrons, against a measured 1.2 and 2.8 (Supardan and colleagues, 2019)."], "quench_ps": 13.8, "partly_crystallised": false, "strongest_bragg_peak_of_the_cations": 0.358, "barriers_ev": {"electrons": 0.869, "holes": 1.201}, "r2scan_gap_at_one_k_point_ev": 2.089, "largest_force_left_ev_angstrom": 0.058, "structure_from_learned_potential": {"lattice_angstrom": [[9.567, 5.524, 0.0], [-9.567, 5.524, 0.0], [0.0, 0.0, 52.763]], "sites_fractional": [["Ga", 0.0024, 0.4991, 0.5306], ["Ga", 0.1731, 0.8359, 0.529], ["Ga", 0.0021, 0.9986, 0.5337], ["Ga", 0.1734, 0.3367, 0.5349], ["Ga", 0.3306, 0.6682, 0.5324], ["Ga", 0.3355, 0.1653, 0.5335], ["Ga", 0.5032, 0.4953, 0.5347], ["Ga", 0.6697, 0.8271, 0.5328], ["Ga", 0.502, 0.0014, 0.5315], ["Ga", 0.6669, 0.3288, 0.5338], ["Ga", 0.8353, 0.6645, 0.5239], ["Ga", 0.8392, 0.1668, 0.5315], ["N", 0.1666, 0.666, 0.5183], ["N", 0.3377, 0.0037, 0.5187], ["N", 0.1685, 0.1659, 0.5211], ["N", 0.3396, 0.5034, 0.5212], ["N", 0.5029, 0.8323, 0.5206], ["N", 0.5016, 0.3307, 0.5207], ["N", 0.666, 0.6609, 0.5192], ["N", 0.8354, 0.9953, 0.5201], ["N", 0.6717, 0.1678, 0.5195], ["N", 0.8319, 0.495, 0.5194], ["N", 0.0022, 0.8336, 0.5191], ["N", 0.0069, 0.3348, 0.5198], ["Ga", 0.1672, 0.6662, 0.4819], ["Ga", 0.3351, 0.0021, 0.4822], ["Ga", 0.1674, 0.1673, 0.4837], ["Ga", 0.3338, 0.5, 0.4838], ["Ga", 0.5001, 0.8332, 0.4832], ["Ga", 0.5001, 0.333, 0.4835], ["Ga", 0.6635, 0.6656, 0.4819], ["Ga", 0.8337, 0.9992, 0.4831], ["Ga", 0.6674, 0.167, 0.4828], ["Ga", 0.8326, 0.4964, 0.4817], ["Ga", 0.0021, 0.8361, 0.4816], ["Ga", 0.0017, 0.3329, 0.4829], ["N", 0.0, 0.5, 0.4704], ["N", 0.1667, 0.8333, 0.4704], ["N", 0.0, 0.0, 0.4704], ["N", 0.1667, 0.3333, 0.4704], ["N", 0.3333, 0.6667, 0.4704], ["N", 0.3333, 0.1667, 0.4704], ["N", 0.5, 0.5, 0.4704], ["N", 0.6667, 0.8333, 0.4704], ["N", 0.5, 0.0, 0.4704], ["N", 0.6667, 0.3333, 0.4704], ["N", 0.8333, 0.6667, 0.4704], ["N", 0.8333, 0.1667, 0.4704], ["Ga", 0.0, 0.5, 0.4333], ["Ga", 0.1667, 0.8333, 0.4333], ["Ga", 0.0, 0.0, 0.4333], ["Ga", 0.1667, 0.3333, 0.4333], ["Ga", 0.3333, 0.6667, 0.4333], ["Ga", 0.3333, 0.1667, 0.4333], ["Ga", 0.5, 0.5, 0.4333], ["Ga", 0.6667, 0.8333, 0.4333], ["Ga", 0.5, 0.0, 0.4333], ["Ga", 0.6667, 0.3333, 0.4333], ["Ga", 0.8333, 0.6667, 0.4333], ["Ga", 0.8333, 0.1667, 0.4333], ["N", 0.1667, 0.6667, 0.4212], ["N", 0.3333, 1.0, 0.4212], ["N", 0.1667, 0.1667, 0.4212], ["N", 0.3333, 0.5, 0.4212], ["N", 0.5, 0.8333, 0.4212], ["N", 0.5, 0.3333, 0.4212], ["N", 0.6667, 0.6667, 0.4212], ["N", 0.8333, 1.0, 0.4212], ["N", 0.6667, 0.1667, 0.4212], ["N", 0.8333, 0.5, 0.4212], ["N", 0.0, 0.8333, 0.4212], ["N", 1.0, 0.3333, 0.4212], ["Ga", 0.1667, 0.6667, 0.3841], ["Ga", 0.3333, 1.0, 0.3841], ["Ga", 0.1667, 0.1667, 0.3841], ["Ga", 0.3333, 0.5, 0.3841], ["Ga", 0.5, 0.8333, 0.3841], ["Ga", 0.5, 0.3333, 0.3841], ["Ga", 0.6667, 0.6667, 0.3841], ["Ga", 0.8333, 1.0, 0.3841], ["Ga", 0.6667, 0.1667, 0.3841], ["Ga", 0.8333, 0.5, 0.3841], ["Ga", 0.0, 0.8333, 0.3841], ["Ga", 1.0, 0.3333, 0.3841], ["N", 0.0, 0.5, 0.372], ["N", 0.1667, 0.8333, 0.372], ["N", 0.0, 0.0, 0.372], ["N", 0.1667, 0.3333, 0.372], ["N", 0.3333, 0.6667, 0.372], ["N", 0.3333, 0.1667, 0.372], ["N", 0.5, 0.5, 0.372], ["N", 0.6667, 0.8333, 0.372], ["N", 0.5, 0.0, 0.372], ["N", 0.6667, 0.3333, 0.372], ["N", 0.8333, 0.6667, 0.372], ["N", 0.8333, 0.1667, 0.372], ["Ga", 0.0, 0.5, 0.3349], ["Ga", 0.1667, 0.8333, 0.3349], ["Ga", 0.0, 0.0, 0.3349], ["Ga", 0.1667, 0.3333, 0.3349], ["Ga", 0.3333, 0.6667, 0.3349], ["Ga", 0.3333, 0.1667, 0.3349], ["Ga", 0.5, 0.5, 0.3349], ["Ga", 0.6667, 0.8333, 0.3349], ["Ga", 0.5, 0.0, 0.3349], ["Ga", 0.6667, 0.3333, 0.3349], ["Ga", 0.8333, 0.6667, 0.3349], ["Ga", 0.8333, 0.1667, 0.3349], ["N", 0.1667, 0.6667, 0.3227], ["N", 0.3333, 1.0, 0.3227], ["N", 0.1667, 0.1667, 0.3227], ["N", 0.3333, 0.5, 0.3227], ["N", 0.5, 0.8333, 0.3227], ["N", 0.5, 0.3333, 0.3227], ["N", 0.6667, 0.6667, 0.3227], ["N", 0.8333, 1.0, 0.3227], ["N", 0.6667, 0.1667, 0.3227], ["N", 0.8333, 0.5, 0.3227], ["N", 0.0, 0.8333, 0.3227], ["N", 1.0, 0.3333, 0.3227], ["H", 0.3333, 1.0, 0.3034], ["H", 0.1667, 0.1667, 0.3034], ["H", 0.3333, 0.5, 0.3034], ["H", 0.5, 0.8333, 0.3034], ["H", 0.6667, 0.6667, 0.3034], ["H", 0.6667, 0.1667, 0.3034], ["H", 0.8333, 0.5, 0.3034], ["H", 0.0, 0.8333, 0.3034], ["H", 1.0, 0.3333, 0.3034], ["Ga", 0.0031, 0.4976, 0.0004], ["Ga", 0.1654, 0.8297, 0.9995], ["Ga", 0.9999, 0.998, 0.999], ["Ga", 0.1649, 0.3289, 0.9988], ["Ga", 0.3322, 0.6646, 0.9997], ["Ga", 0.3312, 0.1625, 0.0015], ["Ga", 0.4999, 0.4989, 0.0008], ["Ga", 0.6716, 0.8324, 0.9993], ["Ga", 0.5006, 0.0012, 0.0007], ["Ga", 0.6668, 0.3295, 0.0024], ["Ga", 0.8345, 0.662, 0.9978], ["Ga", 0.8302, 0.1689, 0.9979], ["N", 0.1682, 0.6667, 0.0124], ["N", 0.3301, 0.9959, 0.0125], ["N", 0.1654, 0.1636, 0.0122], ["N", 0.3318, 0.4978, 0.0116], ["N", 0.5016, 0.8314, 0.0112], ["N", 0.4973, 0.3308, 0.0128], ["N", 0.6687, 0.6641, 0.0117], ["N", 0.8351, 0.0015, 0.0113], ["N", 0.665, 0.1635, 0.0133], ["N", 0.8357, 0.4983, 0.0122], ["N", 0.9992, 0.8306, 0.0111], ["N", 0.0009, 0.3307, 0.0118], ["Ga", 0.1671, 0.667, 0.0492], ["Ga", 0.3327, 0.9991, 0.0493], ["Ga", 0.166, 0.1663, 0.0491], ["Ga", 0.3326, 0.4995, 0.0488], ["Ga", 0.5005, 0.8329, 0.0486], ["Ga", 0.4995, 0.333, 0.0496], ["Ga", 0.6677, 0.6668, 0.0488], ["Ga", 0.8338, 0.0008, 0.0484], ["Ga", 0.6671, 0.1659, 0.0496], ["Ga", 0.8343, 0.5008, 0.0491], ["Ga", 0.9998, 0.8331, 0.0485], ["Ga", 0.9999, 0.3324, 0.0487], ["N", 0.0, 0.5, 0.0614], ["N", 0.1667, 0.8333, 0.0614], ["N", 0.0, 0.0, 0.0614], ["N", 0.1667, 0.3333, 0.0614], ["N", 0.3333, 0.6667, 0.0614], ["N", 0.3333, 0.1667, 0.0614], ["N", 0.5, 0.5, 0.0614], ["N", 0.6667, 0.8333, 0.0614], ["N", 0.5, 0.0, 0.0614], ["N", 0.6667, 0.3333, 0.0614], ["N", 0.8333, 0.6667, 0.0614], ["N", 0.8333, 0.1667, 0.0614], ["Ga", 0.0, 0.5, 0.0984], ["Ga", 0.1667, 0.8333, 0.0984], ["Ga", 0.0, 0.0, 0.0984], ["Ga", 0.1667, 0.3333, 0.0984], ["Ga", 0.3333, 0.6667, 0.0984], ["Ga", 0.3333, 0.1667, 0.0984], ["Ga", 0.5, 0.5, 0.0984], ["Ga", 0.6667, 0.8333, 0.0984], ["Ga", 0.5, 0.0, 0.0984], ["Ga", 0.6667, 0.3333, 0.0984], ["Ga", 0.8333, 0.6667, 0.0984], ["Ga", 0.8333, 0.1667, 0.0984], ["N", 0.1667, 0.6667, 0.1106], ["N", 0.3333, 1.0, 0.1106], ["N", 0.1667, 0.1667, 0.1106], ["N", 0.3333, 0.5, 0.1106], ["N", 0.5, 0.8333, 0.1106], ["N", 0.5, 0.3333, 0.1106], ["N", 0.6667, 0.6667, 0.1106], ["N", 0.8333, 1.0, 0.1106], ["N", 0.6667, 0.1667, 0.1106], ["N", 0.8333, 0.5, 0.1106], ["N", 0.0, 0.8333, 0.1106], ["N", 1.0, 0.3333, 0.1106], ["Ga", 0.1667, 0.6667, 0.1477], ["Ga", 0.3333, 1.0, 0.1477], ["Ga", 0.1667, 0.1667, 0.1477], ["Ga", 0.3333, 0.5, 0.1477], ["Ga", 0.5, 0.8333, 0.1477], ["Ga", 0.5, 0.3333, 0.1477], ["Ga", 0.6667, 0.6667, 0.1477], ["Ga", 0.8333, 1.0, 0.1477], ["Ga", 0.6667, 0.1667, 0.1477], ["Ga", 0.8333, 0.5, 0.1477], ["Ga", 0.0, 0.8333, 0.1477], ["Ga", 1.0, 0.3333, 0.1477], ["N", 0.0, 0.5, 0.1598], ["N", 0.1667, 0.8333, 0.1598], ["N", 0.0, 0.0, 0.1598], ["N", 0.1667, 0.3333, 0.1598], ["N", 0.3333, 0.6667, 0.1598], ["N", 0.3333, 0.1667, 0.1598], ["N", 0.5, 0.5, 0.1598], ["N", 0.6667, 0.8333, 0.1598], ["N", 0.5, 0.0, 0.1598], ["N", 0.6667, 0.3333, 0.1598], ["N", 0.8333, 0.6667, 0.1598], ["N", 0.8333, 0.1667, 0.1598], ["Ga", 0.0, 0.5, 0.1969], ["Ga", 0.1667, 0.8333, 0.1969], ["Ga", 0.0, 0.0, 0.1969], ["Ga", 0.1667, 0.3333, 0.1969], ["Ga", 0.3333, 0.6667, 0.1969], ["Ga", 0.3333, 0.1667, 0.1969], ["Ga", 0.5, 0.5, 0.1969], ["Ga", 0.6667, 0.8333, 0.1969], ["Ga", 0.5, 0.0, 0.1969], ["Ga", 0.6667, 0.3333, 0.1969], ["Ga", 0.8333, 0.6667, 0.1969], ["Ga", 0.8333, 0.1667, 0.1969], ["N", 0.1667, 0.6667, 0.209], ["N", 0.3333, 1.0, 0.209], ["N", 0.1667, 0.1667, 0.209], ["N", 0.3333, 0.5, 0.209], ["N", 0.5, 0.8333, 0.209], ["N", 0.5, 0.3333, 0.209], ["N", 0.6667, 0.6667, 0.209], ["N", 0.8333, 1.0, 0.209], ["N", 0.6667, 0.1667, 0.209], ["N", 0.8333, 0.5, 0.209], ["N", 0.0, 0.8333, 0.209], ["N", 1.0, 0.3333, 0.209], ["H", 0.3333, 1.0, 0.2284], ["H", 0.1667, 0.1667, 0.2284], ["H", 0.3333, 0.5, 0.2284], ["H", 0.5, 0.8333, 0.2284], ["H", 0.6667, 0.6667, 0.2284], ["H", 0.6667, 0.1667, 0.2284], ["H", 0.8333, 0.5, 0.2284], ["H", 0.0, 0.8333, 0.2284], ["H", 1.0, 0.3333, 0.2284], ["Hf", 0.6561, 0.8216, 0.8923], ["O", 0.6325, 0.4425, 0.9195], ["O", 0.5675, 0.6411, 0.6842], ["Ca", 0.769, 0.2457, 0.838], ["Ca", 0.3249, 0.2726, 0.7037], ["Ca", 0.0049, 0.5512, 0.8813], ["O", 0.3897, 0.4972, 0.7249], ["O", 0.8429, 0.9377, 0.6698], ["Ca", 0.0236, 0.6849, 0.6408], ["O", 0.1937, 0.3425, 0.5691], ["O", 0.6074, 0.2101, 0.8709], ["O", 0.6724, 0.9958, 0.9077], ["Ca", 0.6607, 0.2743, 0.7054], ["Ca", 0.89, 0.9688, 0.7111], ["O", 0.8439, 0.3287, 0.9085], ["O", 0.8046, 0.8019, 0.9077], ["O", 0.6707, 0.3283, 0.5689], ["Ca", 0.3383, 0.7064, 0.888], ["Hf", 0.6606, 0.172, 0.9038], ["O", 0.4952, 0.1605, 0.9219], ["O", 0.5092, 0.6902, 0.9145], ["Hf", 0.1585, 0.6519, 0.9414], ["O", 0.0189, 0.143, 0.917], ["O", 0.2172, 0.4828, 0.6801], ["Ca", 0.4594, 0.64, 0.5859], ["O", 0.6153, 0.416, 0.683], ["O", 0.8122, 0.1805, 0.9643], ["Ca", 0.8391, 0.033, 0.944], ["Ca", 0.9402, 0.5861, 0.7198], ["Ca", 0.4975, 0.4569, 0.6511], ["O", 0.1973, 0.6602, 0.6197], ["O", 0.0137, 0.9824, 0.5686], ["O", 0.3303, 0.8319, 0.9219], ["Ca", 0.8354, 0.4549, 0.9433], ["O", 0.178, 0.3135, 0.9643], ["O", 0.6814, 0.8299, 0.9644], ["Ca", 0.6288, 0.5476, 0.7214], ["Ca", 0.6975, 0.5036, 0.5977], ["Ca", 0.437, 0.1432, 0.6564], ["O", 0.353, 0.0126, 0.6115], ["O", 0.3321, 0.1548, 0.9648], ["O", 0.0118, 0.0054, 0.9636], ["Ca", 0.8395, 0.8242, 0.5991], ["Ca", 0.7597, 0.3904, 0.651], ["Ca", 0.3789, 0.7155, 0.8282], ["O", 0.4535, 0.8105, 0.6714], ["O", 0.8396, 0.6535, 0.9633], ["O", 0.9239, 0.5658, 0.6771], ["O", 0.0093, 0.6466, 0.9191], ["Hf", 0.5229, 0.1639, 0.5916], ["O", 0.5206, 0.494, 0.5693], ["O", 0.6715, 0.8009, 0.5671], ["O", 0.2695, 0.5836, 0.7967], ["Ca", 0.6025, 0.0004, 0.6963], ["Ca", 0.802, 0.1101, 0.6419], ["O", 0.172, 0.8259, 0.963], ["O", 0.6677, 0.1495, 0.6106], ["Ca", 0.0729, 0.4684, 0.8201], ["O", 0.6508, 0.3292, 0.9679], ["O", 0.5326, 0.3145, 0.6185], ["O", 0.6745, 0.1714, 0.6673], ["O", 0.0425, 0.7921, 0.6032], ["Ca", 0.636, 0.7855, 0.6493], ["Ca", 0.9854, 0.8227, 0.9352], ["O", 0.3183, 0.2475, 0.6631], ["Ca", 0.2617, 0.5677, 0.7531], ["Ca", 0.7975, 0.6824, 0.6757], ["Ca", 0.6721, 0.9893, 0.583], ["Ca", 0.3456, 0.33, 0.5961], ["O", 0.3408, 0.3129, 0.9216], ["O", 0.477, 0.9974, 0.9663], ["O", 0.4972, 0.487, 0.965], ["O", 0.8792, 0.5019, 0.6165], ["O", 0.7276, 0.652, 0.6324], ["Ca", 0.1049, 0.0674, 0.6586], ["Ca", 0.2739, 0.8743, 0.6994], ["Hf", 0.3867, 0.6278, 0.6962], ["O", 0.9873, 0.2798, 0.6237], ["O", 0.8546, 0.1659, 0.5656], ["O", 0.341, 0.1546, 0.5693], ["Ca", 0.3516, 0.8532, 0.6383], ["O", 0.5079, 0.0199, 0.5658], ["O", 0.3244, 0.6609, 0.9641], ["O", 0.9624, 0.3572, 0.8579], ["O", 0.8501, 0.7382, 0.7166], ["O", 0.3436, 0.7384, 0.7214], ["O", 0.7412, 0.4251, 0.7372], ["O", 0.1436, 0.1029, 0.6145], ["O", 0.8641, 0.3274, 0.8018], ["Ca", 0.0312, 0.3144, 0.7062], ["O", 0.18, 0.5306, 0.9128], ["O", 0.0272, 0.5149, 0.9658], ["O", 0.043, 0.4597, 0.738], ["O", 0.1869, 0.8471, 0.5634], ["O", 0.5398, 0.7708, 0.861], ["Ca", 0.3271, 0.4928, 0.9401], ["Hf", 0.1804, 0.9866, 0.5906], ["Ca", 0.0319, 0.3119, 0.8959], ["Ca", 0.1824, 0.4628, 0.6376], ["Ca", 0.844, 0.3182, 0.7581], ["Hf", 0.1614, 0.1597, 0.9406], ["O", 0.7365, 0.9252, 0.6169], ["Ca", 0.5111, 0.8429, 0.9467], ["Hf", 0.5049, 0.3288, 0.9477], ["O", 0.4427, 0.086, 0.7017], ["O", 0.7998, 0.1456, 0.72], ["Hf", 0.1356, 0.677, 0.5847], ["O", 0.0977, 0.1487, 0.7035], ["O", 0.208, 0.9019, 0.6611], ["O", 0.3013, 0.6764, 0.5671], ["Ca", 0.0214, 0.1724, 0.5902], ["Ca", 0.6736, 0.6546, 0.9407], ["O", 0.1896, 0.0107, 0.9227], ["Ca", 0.8694, 0.3369, 0.5924], ["Ca", 0.4763, 0.3044, 0.891], ["O", 0.3922, 0.5205, 0.6216], ["O", 0.9949, 0.5191, 0.5651], ["Hf", 0.3314, 0.9876, 0.9422], ["O", 0.199, 0.6475, 0.8539]]}, "structure_after_r2scan": {"lattice_angstrom": [[9.567, 5.524, 0.0], [-9.567, 5.524, 0.0], [0.0, 0.0, 52.763]], "sites_fractional": [["Ga", 0.0006, 0.4993, 0.5311], ["Ga", 0.1722, 0.8376, 0.5292], ["Ga", 0.0013, 0.0011, 0.5321], ["Ga", 0.1716, 0.3382, 0.5337], ["Ga", 0.332, 0.6699, 0.5329], ["Ga", 0.331, 0.1664, 0.5341], ["Ga", 0.5032, 0.5016, 0.5346], ["Ga", 0.672, 0.8336, 0.5328], ["Ga", 0.4989, 0.0042, 0.5316], ["Ga", 0.6637, 0.33, 0.5346], ["Ga", 0.8345, 0.6669, 0.5247], ["Ga", 0.8373, 0.1689, 0.5318], ["N", 0.1662, 0.6669, 0.519], ["N", 0.3353, 0.0062, 0.5188], ["N", 0.1681, 0.1687, 0.5203], ["N", 0.3388, 0.5057, 0.5209], ["N", 0.5025, 0.8358, 0.5208], ["N", 0.4993, 0.3332, 0.5214], ["N", 0.6666, 0.6656, 0.5193], ["N", 0.8356, 0.0003, 0.5196], ["N", 0.6698, 0.1702, 0.5199], ["N", 0.8305, 0.4965, 0.5201], ["N", 0.0018, 0.8344, 0.5189], ["N", 0.0043, 0.336, 0.5197], ["Ga", 0.1672, 0.6662, 0.4823], ["Ga", 0.3348, 0.0025, 0.4823], ["Ga", 0.1678, 0.1677, 0.4834], ["Ga", 0.3339, 0.5006, 0.4837], ["Ga", 0.5001, 0.8337, 0.4834], ["Ga", 0.4995, 0.333, 0.4839], ["Ga", 0.6638, 0.6662, 0.4821], ["Ga", 0.8336, 0.0002, 0.4829], ["Ga", 0.6673, 0.1674, 0.4831], ["Ga", 0.8323, 0.4968, 0.4822], ["Ga", 0.0018, 0.8356, 0.4816], ["Ga", 0.0012, 0.333, 0.4829], ["N", 0.0, 0.5, 0.4704], ["N", 0.1667, 0.8333, 0.4704], ["N", 0.0, 0.0, 0.4704], ["N", 0.1667, 0.3333, 0.4704], ["N", 0.3333, 0.6667, 0.4704], ["N", 0.3333, 0.1667, 0.4704], ["N", 0.5, 0.5, 0.4704], ["N", 0.6667, 0.8333, 0.4704], ["N", 0.5, 0.0, 0.4704], ["N", 0.6667, 0.3333, 0.4704], ["N", 0.8333, 0.6667, 0.4704], ["N", 0.8333, 0.1667, 0.4704], ["Ga", 0.0, 0.5, 0.4333], ["Ga", 0.1667, 0.8333, 0.4333], ["Ga", 0.0, 0.0, 0.4333], ["Ga", 0.1667, 0.3333, 0.4333], ["Ga", 0.3333, 0.6667, 0.4333], ["Ga", 0.3333, 0.1667, 0.4333], ["Ga", 0.5, 0.5, 0.4333], ["Ga", 0.6667, 0.8333, 0.4333], ["Ga", 0.5, 0.0, 0.4333], ["Ga", 0.6667, 0.3333, 0.4333], ["Ga", 0.8333, 0.6667, 0.4333], ["Ga", 0.8333, 0.1667, 0.4333], ["N", 0.1667, 0.6667, 0.4212], ["N", 0.3333, 1.0, 0.4212], ["N", 0.1667, 0.1667, 0.4212], ["N", 0.3333, 0.5, 0.4212], ["N", 0.5, 0.8333, 0.4212], ["N", 0.5, 0.3333, 0.4212], ["N", 0.6667, 0.6667, 0.4212], ["N", 0.8333, 1.0, 0.4212], ["N", 0.6667, 0.1667, 0.4212], ["N", 0.8333, 0.5, 0.4212], ["N", 0.0, 0.8333, 0.4212], ["N", 1.0, 0.3333, 0.4212], ["Ga", 0.1667, 0.6667, 0.3841], ["Ga", 0.3333, 1.0, 0.3841], ["Ga", 0.1667, 0.1667, 0.3841], ["Ga", 0.3333, 0.5, 0.3841], ["Ga", 0.5, 0.8333, 0.3841], ["Ga", 0.5, 0.3333, 0.3841], ["Ga", 0.6667, 0.6667, 0.3841], ["Ga", 0.8333, 1.0, 0.3841], ["Ga", 0.6667, 0.1667, 0.3841], ["Ga", 0.8333, 0.5, 0.3841], ["Ga", 0.0, 0.8333, 0.3841], ["Ga", 1.0, 0.3333, 0.3841], ["N", 0.0, 0.5, 0.372], ["N", 0.1667, 0.8333, 0.372], ["N", 0.0, 0.0, 0.372], ["N", 0.1667, 0.3333, 0.372], ["N", 0.3333, 0.6667, 0.372], ["N", 0.3333, 0.1667, 0.372], ["N", 0.5, 0.5, 0.372], ["N", 0.6667, 0.8333, 0.372], ["N", 0.5, 0.0, 0.372], ["N", 0.6667, 0.3333, 0.372], ["N", 0.8333, 0.6667, 0.372], ["N", 0.8333, 0.1667, 0.372], ["Ga", 0.0, 0.5, 0.3349], ["Ga", 0.1667, 0.8333, 0.3349], ["Ga", 0.0, 0.0, 0.3349], ["Ga", 0.1667, 0.3333, 0.3349], ["Ga", 0.3333, 0.6667, 0.3349], ["Ga", 0.3333, 0.1667, 0.3349], ["Ga", 0.5, 0.5, 0.3349], ["Ga", 0.6667, 0.8333, 0.3349], ["Ga", 0.5, 0.0, 0.3349], ["Ga", 0.6667, 0.3333, 0.3349], ["Ga", 0.8333, 0.6667, 0.3349], ["Ga", 0.8333, 0.1667, 0.3349], ["N", 0.1667, 0.6667, 0.3227], ["N", 0.3333, 1.0, 0.3227], ["N", 0.1667, 0.1667, 0.3227], ["N", 0.3333, 0.5, 0.3227], ["N", 0.5, 0.8333, 0.3227], ["N", 0.5, 0.3333, 0.3227], ["N", 0.6667, 0.6667, 0.3227], ["N", 0.8333, 1.0, 0.3227], ["N", 0.6667, 0.1667, 0.3227], ["N", 0.8333, 0.5, 0.3227], ["N", 0.0, 0.8333, 0.3227], ["N", 1.0, 0.3333, 0.3227], ["H", 0.3333, 1.0, 0.3034], ["H", 0.1667, 0.1667, 0.3034], ["H", 0.3333, 0.5, 0.3034], ["H", 0.5, 0.8333, 0.3034], ["H", 0.6667, 0.6667, 0.3034], ["H", 0.6667, 0.1667, 0.3034], ["H", 0.8333, 0.5, 0.3034], ["H", 0.0, 0.8333, 0.3034], ["H", 1.0, 0.3333, 0.3034], ["Ga", 0.0017, 0.4981, 0.0004], ["Ga", 0.164, 0.8303, 0.9997], ["Ga", 0.9983, 0.9987, 0.999], ["Ga", 0.164, 0.3295, 0.9989], ["Ga", 0.3305, 0.6649, 0.9997], ["Ga", 0.3298, 0.1631, 0.0016], ["Ga", 0.4984, 0.4998, 0.0009], ["Ga", 0.6702, 0.8332, 0.9992], ["Ga", 0.4994, 0.0019, 0.0007], ["Ga", 0.6653, 0.3303, 0.0023], ["Ga", 0.833, 0.6629, 0.9978], ["Ga", 0.8296, 0.1701, 0.9979], ["N", 0.167, 0.6674, 0.0123], ["N", 0.3291, 0.9967, 0.0124], ["N", 0.1642, 0.1641, 0.0121], ["N", 0.3306, 0.4985, 0.0116], ["N", 0.5002, 0.832, 0.0111], ["N", 0.496, 0.3317, 0.0126], ["N", 0.6675, 0.6649, 0.0116], ["N", 0.8339, 0.0021, 0.0112], ["N", 0.664, 0.1645, 0.0132], ["N", 0.8345, 0.499, 0.012], ["N", 0.998, 0.8313, 0.0111], ["N", 0.0004, 0.3317, 0.0118], ["Ga", 0.1669, 0.667, 0.0492], ["Ga", 0.3326, 0.9992, 0.0494], ["Ga", 0.1657, 0.1663, 0.0491], ["Ga", 0.3324, 0.4996, 0.0489], ["Ga", 0.5003, 0.833, 0.0486], ["Ga", 0.4993, 0.3332, 0.0496], ["Ga", 0.6676, 0.6669, 0.0488], ["Ga", 0.8336, 0.0009, 0.0484], ["Ga", 0.667, 0.1661, 0.0495], ["Ga", 0.8341, 0.5009, 0.049], ["Ga", 0.9995, 0.8331, 0.0485], ["Ga", 0.9998, 0.3326, 0.0487], ["N", 0.0, 0.5, 0.0614], ["N", 0.1667, 0.8333, 0.0614], ["N", 0.0, 0.0, 0.0614], ["N", 0.1667, 0.3333, 0.0614], ["N", 0.3333, 0.6667, 0.0614], ["N", 0.3333, 0.1667, 0.0614], ["N", 0.5, 0.5, 0.0614], ["N", 0.6667, 0.8333, 0.0614], ["N", 0.5, 0.0, 0.0614], ["N", 0.6667, 0.3333, 0.0614], ["N", 0.8333, 0.6667, 0.0614], ["N", 0.8333, 0.1667, 0.0614], ["Ga", 0.0, 0.5, 0.0984], ["Ga", 0.1667, 0.8333, 0.0984], ["Ga", 0.0, 0.0, 0.0984], ["Ga", 0.1667, 0.3333, 0.0984], ["Ga", 0.3333, 0.6667, 0.0984], ["Ga", 0.3333, 0.1667, 0.0984], ["Ga", 0.5, 0.5, 0.0984], ["Ga", 0.6667, 0.8333, 0.0984], ["Ga", 0.5, 0.0, 0.0984], ["Ga", 0.6667, 0.3333, 0.0984], ["Ga", 0.8333, 0.6667, 0.0984], ["Ga", 0.8333, 0.1667, 0.0984], ["N", 0.1667, 0.6667, 0.1106], ["N", 0.3333, 1.0, 0.1106], ["N", 0.1667, 0.1667, 0.1106], ["N", 0.3333, 0.5, 0.1106], ["N", 0.5, 0.8333, 0.1106], ["N", 0.5, 0.3333, 0.1106], ["N", 0.6667, 0.6667, 0.1106], ["N", 0.8333, 1.0, 0.1106], ["N", 0.6667, 0.1667, 0.1106], ["N", 0.8333, 0.5, 0.1106], ["N", 0.0, 0.8333, 0.1106], ["N", 1.0, 0.3333, 0.1106], ["Ga", 0.1667, 0.6667, 0.1477], ["Ga", 0.3333, 1.0, 0.1477], ["Ga", 0.1667, 0.1667, 0.1477], ["Ga", 0.3333, 0.5, 0.1477], ["Ga", 0.5, 0.8333, 0.1477], ["Ga", 0.5, 0.3333, 0.1477], ["Ga", 0.6667, 0.6667, 0.1477], ["Ga", 0.8333, 1.0, 0.1477], ["Ga", 0.6667, 0.1667, 0.1477], ["Ga", 0.8333, 0.5, 0.1477], ["Ga", 0.0, 0.8333, 0.1477], ["Ga", 1.0, 0.3333, 0.1477], ["N", 0.0, 0.5, 0.1598], ["N", 0.1667, 0.8333, 0.1598], ["N", 0.0, 0.0, 0.1598], ["N", 0.1667, 0.3333, 0.1598], ["N", 0.3333, 0.6667, 0.1598], ["N", 0.3333, 0.1667, 0.1598], ["N", 0.5, 0.5, 0.1598], ["N", 0.6667, 0.8333, 0.1598], ["N", 0.5, 0.0, 0.1598], ["N", 0.6667, 0.3333, 0.1598], ["N", 0.8333, 0.6667, 0.1598], ["N", 0.8333, 0.1667, 0.1598], ["Ga", 0.0, 0.5, 0.1969], ["Ga", 0.1667, 0.8333, 0.1969], ["Ga", 0.0, 0.0, 0.1969], ["Ga", 0.1667, 0.3333, 0.1969], ["Ga", 0.3333, 0.6667, 0.1969], ["Ga", 0.3333, 0.1667, 0.1969], ["Ga", 0.5, 0.5, 0.1969], ["Ga", 0.6667, 0.8333, 0.1969], ["Ga", 0.5, 0.0, 0.1969], ["Ga", 0.6667, 0.3333, 0.1969], ["Ga", 0.8333, 0.6667, 0.1969], ["Ga", 0.8333, 0.1667, 0.1969], ["N", 0.1667, 0.6667, 0.209], ["N", 0.3333, 1.0, 0.209], ["N", 0.1667, 0.1667, 0.209], ["N", 0.3333, 0.5, 0.209], ["N", 0.5, 0.8333, 0.209], ["N", 0.5, 0.3333, 0.209], ["N", 0.6667, 0.6667, 0.209], ["N", 0.8333, 1.0, 0.209], ["N", 0.6667, 0.1667, 0.209], ["N", 0.8333, 0.5, 0.209], ["N", 0.0, 0.8333, 0.209], ["N", 1.0, 0.3333, 0.209], ["H", 0.3333, 1.0, 0.2284], ["H", 0.1667, 0.1667, 0.2284], ["H", 0.3333, 0.5, 0.2284], ["H", 0.5, 0.8333, 0.2284], ["H", 0.6667, 0.6667, 0.2284], ["H", 0.6667, 0.1667, 0.2284], ["H", 0.8333, 0.5, 0.2284], ["H", 0.0, 0.8333, 0.2284], ["H", 1.0, 0.3333, 0.2284], ["Hf", 0.6483, 0.8217, 0.8919], ["O", 0.6261, 0.4433, 0.9195], ["O", 0.5239, 0.5986, 0.6845], ["Ca", 0.7519, 0.2323, 0.8383], ["Ca", 0.2572, 0.292, 0.6984], ["Ca", 0.9964, 0.5488, 0.8817], ["O", 0.3574, 0.4841, 0.7271], ["O", 0.7624, 0.9107, 0.6751], ["Ca", 0.995, 0.6837, 0.6398], ["O", 0.1849, 0.3419, 0.5679], ["O", 0.5985, 0.2069, 0.8714], ["O", 0.6653, 0.9953, 0.9074], ["Ca", 0.6203, 0.239, 0.7067], ["Ca", 0.8537, 0.9523, 0.7165], ["O", 0.836, 0.3291, 0.9088], ["O", 0.7969, 0.803, 0.9072], ["O", 0.6607, 0.3294, 0.5699], ["Ca", 0.3298, 0.708, 0.8879], ["Hf", 0.6539, 0.1712, 0.9041], ["O", 0.4899, 0.1612, 0.9221], ["O", 0.5021, 0.6914, 0.9141], ["Hf", 0.1534, 0.6531, 0.9415], ["O", 0.0144, 0.1441, 0.9169], ["O", 0.1875, 0.4484, 0.6821], ["Ca", 0.4813, 0.6741, 0.5891], ["O", 0.5665, 0.353, 0.6791], ["O", 0.8132, 0.1825, 0.9644], ["Ca", 0.8338, 0.0327, 0.9438], ["Ca", 0.9023, 0.5718, 0.7215], ["Ca", 0.4785, 0.4391, 0.6502], ["O", 0.1801, 0.6551, 0.6202], ["O", 0.0122, 0.9868, 0.5665], ["O", 0.325, 0.8329, 0.9219], ["Ca", 0.8305, 0.4556, 0.9435], ["O", 0.1757, 0.3145, 0.9642], ["O", 0.6772, 0.8308, 0.9642], ["Ca", 0.5866, 0.5204, 0.7227], ["Ca", 0.6979, 0.5094, 0.5993], ["Ca", 0.4023, 0.1404, 0.6562], ["O", 0.3289, 0.0139, 0.6121], ["O", 0.3277, 0.1552, 0.965], ["O", 0.0071, 0.0054, 0.9635], ["Ca", 0.8289, 0.8384, 0.6026], ["Ca", 0.7584, 0.3865, 0.6563], ["Ca", 0.3636, 0.708, 0.8273], ["O", 0.4062, 0.7744, 0.6719], ["O", 0.8346, 0.6546, 0.9631], ["O", 0.9017, 0.5841, 0.6789], ["O", 0.0045, 0.6475, 0.919], ["Hf", 0.5035, 0.1658, 0.5924], ["O", 0.5241, 0.516, 0.5693], ["O", 0.6818, 0.8224, 0.5671], ["O", 0.2419, 0.5757, 0.797], ["Ca", 0.6141, 0.9829, 0.6935], ["Ca", 0.7843, 0.0976, 0.6416], ["O", 0.168, 0.8263, 0.9632], ["O", 0.6438, 0.1468, 0.6135], ["Ca", 0.0505, 0.4635, 0.8203], ["O", 0.6463, 0.3299, 0.9679], ["O", 0.5082, 0.3179, 0.6164], ["O", 0.7603, 0.2068, 0.6761], ["O", 0.0176, 0.767, 0.5994], ["Ca", 0.5762, 0.7452, 0.6489], ["Ca", 0.98, 0.823, 0.9348], ["O", 0.2736, 0.2379, 0.659], ["Ca", 0.2158, 0.5417, 0.7532], ["Ca", 0.7705, 0.6935, 0.6778], ["Ca", 0.6574, 0.997, 0.5832], ["Ca", 0.3509, 0.3561, 0.5926], ["O", 0.3357, 0.3128, 0.9214], ["O", 0.4738, 0.9977, 0.9662], ["O", 0.4927, 0.4883, 0.965], ["O", 0.8549, 0.4835, 0.6203], ["O", 0.7261, 0.6621, 0.6336], ["Ca", 0.0735, 0.043, 0.6588], ["Ca", 0.2593, 0.8478, 0.6956], ["Hf", 0.3513, 0.6072, 0.6975], ["O", 0.9752, 0.2657, 0.6225], ["O", 0.8454, 0.1683, 0.5662], ["O", 0.3232, 0.1555, 0.5702], ["Ca", 0.334, 0.852, 0.6377], ["O", 0.4971, 0.0275, 0.5658], ["O", 0.3196, 0.6604, 0.964], ["O", 0.947, 0.3513, 0.8582], ["O", 0.8001, 0.7183, 0.72], ["O", 0.2932, 0.7064, 0.7222], ["O", 0.6983, 0.3998, 0.7369], ["O", 0.0475, 0.0221, 0.6158], ["O", 0.8428, 0.3173, 0.8025], ["Ca", 0.953, 0.278, 0.7032], ["O", 0.1735, 0.5307, 0.9126], ["O", 0.0224, 0.5161, 0.9657], ["O", 0.9955, 0.4329, 0.7372], ["O", 0.1876, 0.849, 0.5636], ["O", 0.5312, 0.7737, 0.8606], ["Ca", 0.3218, 0.4931, 0.9397], ["Hf", 0.1533, 0.9711, 0.5904], ["Ca", 0.0225, 0.3117, 0.8963], ["Ca", 0.1675, 0.4534, 0.6381], ["Ca", 0.8063, 0.291, 0.7589], ["Hf", 0.1563, 0.1597, 0.9405], ["O", 0.6595, 0.8882, 0.6176], ["Ca", 0.5056, 0.8421, 0.9467], ["Hf", 0.4998, 0.3295, 0.9479], ["O", 0.4451, 0.0444, 0.6918], ["O", 0.7601, 0.1044, 0.727], ["Hf", 0.1366, 0.6749, 0.5841], ["O", 0.0447, 0.1247, 0.7005], ["O", 0.1793, 0.8966, 0.6599], ["O", 0.3089, 0.68, 0.5678], ["Ca", 0.0164, 0.1715, 0.5884], ["Ca", 0.6679, 0.6552, 0.9405], ["O", 0.1838, 0.0094, 0.9227], ["Ca", 0.8557, 0.3343, 0.594], ["Ca", 0.4695, 0.3027, 0.8912], ["O", 0.3886, 0.5325, 0.6229], ["O", 0.9937, 0.5127, 0.5661], ["Hf", 0.3267, 0.9882, 0.9424], ["O", 0.1884, 0.6442, 0.8541]]}, "definitions": "The barrier for holes is the channel's valence edge less the insulator's, and that for electrons is the insulator's conduction edge less the channel's. By our own rule, the glass's valence edge passes over one filled level for every 20 anions, which in oxides usually puts it 0.2 to 0.7 eV under the highest, and with nitrogen can put it further. Its conduction edge passes over up to as many empty levels that are spread over fewer than ten atoms.", "run_times": ["r²SCAN and HSE06 on the channel's crystal (4 atoms): 11 s on 16 vCPUs (Intel Xeon).", "melt, quench and vibrations of the glass with PET-MAD, 6 runs (110 atoms): 959 to 2,317 s each on 4 vCPUs (AMD EPYC, Intel Xeon).", "r²SCAN relaxation of the glass in the DFT code, 6 runs (110 atoms): 158 to 1,323 s each on 16 vCPUs (AMD EPYC, Intel Xeon).", "levels of the glass in the DFT code, once with HSE06 and twice with dielectric-dependent PBE0, 6 runs (110 atoms): 441 to 880 s each on 16 vCPUs (AMD EPYC, Intel Xeon).", "melt and quench of the insulator on the channel with PET-MAD, 10 runs (287 atoms): 629 to 2,311 s each on 16 vCPUs (AMD EPYC, Intel Xeon).", "r²SCAN relaxation of the stack in the DFT code, 10 runs (377 atoms): 457 to 1,131 s each on 16 vCPUs (AMD EPYC, Intel Xeon)."]}